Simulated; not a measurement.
{"formula": "BaEr2Se4", "space_group": "Pnma", "property": "electric field gradients and quadrupole couplings", "method": {"name": "r²SCAN+rVV10", "program": "our DFT code", "known_error": "In our tests on 74 crystals, 83 quadrupole couplings of various elements lay typically 10% from the measured ones, and within 25% four times in five, though small ones can be far off."}, "notes": ["The gradients are for atoms at rest. Vzz is the tensor's principal value of largest size. A coupling is the size of eQVzz/h, for the isotope's tabulated quadrupole moment Q (Stone, IAEA, INDC(NDS)-0833, 2021). A site's number counts its element's sites in the structure's order.", "Any hyperfine field from the 4f moments of Er is left out.", "The remaining notes are on the crystal's structure and ground state.", "Er is calculated as trivalent, with its 4f electrons held in the core, so their moment and levels are left out. Its PAW file is pslibrary's, regenerated with an added f projector that was set by agreement with VASP.", "The gap in r²SCAN+rVV10 is typically 20 to 30% too narrow, by our tests."], "values": {"sites": {"Ba": {"Vzz_1e21_V_per_m2": 3.26, "asymmetry": 0.5, "Vzz_axis": "along b", "isotope": "137Ba", "quadrupole_coupling_size_MHz": 18.6, "highest_NQR_line_MHz": 9.67}, "Er1": {"Vzz_1e21_V_per_m2": null}, "Er2": {"Vzz_1e21_V_per_m2": null}, "Se1": {"Vzz_1e21_V_per_m2": -2.93, "asymmetry": 0.77}, "Se2": {"Vzz_1e21_V_per_m2": -1.83, "asymmetry": 0.23}, "Se3": {"Vzz_1e21_V_per_m2": -2.93, "asymmetry": 0.05}, "Se4": {"Vzz_1e21_V_per_m2": -3.31, "asymmetry": 0.32}}}, "structure": {"cell": {"a": 12.664, "b": 4.136, "c": 14.964}, "sites": [["Ba", "4c", 0.2403, 0.25, 0.1653], ["Er", "4c", 0.0633, 0.25, 0.3914], ["Er", "4c", 0.0796, 0.25, 0.9006], ["Se", "4c", 0.0855, 0.25, 0.5766], ["Se", "4c", 0.294, 0.25, 0.8398], ["Se", "4c", 0.3749, 0.25, 0.5252], ["Se", "4c", 0.4754, 0.25, 0.2832]], "relaxed_in": "r²SCAN+rVV10", "starting_structure": "a measured one from the Crystallography Open Database"}, "ground_state": {"method": "r²SCAN+rVV10", "program": "our DFT code", "energy_above_hull_meV_per_atom": 0, "magnetic_order_without_4f_moments": "none"}, "notes_on_the_results": {"notes": ["In 10²¹ V/m², Vzz comes out as +3.72 (asymmetry 0.78) at Er1 and −1.24 (asymmetry 0.29) at Er2. That isn't given as a value, since the 4f electrons are frozen as a round shell, which leaves out their own gradient."]}, "run_times": {"this_property": ["Our DFT code, r²SCAN+rVV10 single point with electric field gradients (28 atoms, 60 k-points): 37 s on 16 vCPUs (AMD EPYC)."]}}